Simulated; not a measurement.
{"formula": "Hf3Rh5", "space_group": "Pbam", "property": "relaxed structure and formation energy", "method": {"name": "r²SCAN", "program": "dft", "known_error": "On alloys and other crystals with few anions or none in our tests, it missed measured formation enthalpies by 0.05 eV per atom and volumes by 1.5% on average. Its competing phases and elements may have used one too. Put on one zero, their energies agreed within 0.13 meV per atom in nine of ten, but about one magnetic run in fifty ended in another state."}, "notes": ["A learned potential took the relaxation's first steps, and DFT finished it. No distortion of lower symmetry was looked for, except any that an order of spins or orbitals brings, so the crystal may be unstable against one.", "The values with spin–orbit coupling rest on a further run, with no atom moved. All the others leave it out.", "The hull is built from a list of measured and predicted phases of these elements, in the same method. Most of those were relaxed by a learned potential and then loosely by DFT, which in a few left the potential's cell as it was.", "In our tests the cohesive energies of 22 transition metals missed by 0.4 eV per atom on average, and a compound carries its elements' errors in proportion.", "The states at the Fermi level are averaged over about 0.1 eV.", "A label such as Hf1 counts that element's sites, in the structure's order.", "The formation energy is relative to hcp Hf and fcc Rh."], "structure": {"cell": {"a": 5.577, "b": 10.843, "c": 4.264}, "sites": [["Hf", "2a", 0, 0, 0], ["Hf", "4h", 0.1567, 0.3544, 0.5], ["Rh", "2c", 0, 0.5, 0], ["Rh", "4g", 0.1009, 0.7577, 0], ["Rh", "4h", 0.1832, 0.1073, 0.5]], "relaxed_in": "r²SCAN", "before_relaxation": {"source": "a calculated one from the Materials Project", "space_group": "Pbam", "cell": {"a": 5.576, "b": 10.808, "c": 4.262}, "sites": [["Hf", "2a", 0, 0, 0], ["Hf", "4h", 0.156, 0.3543, 0.5], ["Rh", "2c", 0, 0.5, 0], ["Rh", "4g", 0.1024, 0.7583, 0], ["Rh", "4h", 0.1834, 0.1068, 0.5]]}}, "values": {"formation_energy_eV_per_atom": -0.945, "energy_above_hull_meV_per_atom": 0, "cohesive_energy_eV_per_atom": 6.73, "band_gap_eV": 0.0, "states_at_fermi_level_per_eV_per_atom": 0.39, "unenhanced_sommerfeld_coefficient_mJ_per_K2_per_mol_of_atoms": 0.91, "density_g_per_cm3": 13.53, "volume_Å3_per_atom": 16.11, "magnetic_order": "none", "formation_energy_with_spin_orbit_eV_per_atom": -0.95, "band_gap_with_spin_orbit_eV": 0.0, "states_at_fermi_level_with_spin_orbit_per_eV_per_atom": 0.4, "dimensions_of_bonding": 3, "is_polar": false, "nearest_neighbours_Å": {"Hf–Rh": 2.63}, "neighbours": {"Hf1": "8 Rh (4 at 2.63, 2 at 2.69 and 2 at 2.79 Å) and 4 Hf at 3.27 Å", "Hf2": "10 Rh at 2.67 to 2.97 Å and 2 Hf at 3.27 Å", "Rh1": "6 Hf at 2.79 Å and 6 Rh (2 at 2.85 and 4 at 3.00 Å)", "Rh2": "5 Hf (1 at 2.69, 2 at 2.73 and 2 at 2.84 Å) and 7 Rh at 2.79 to 3.03 Å", "Rh3": "6 Hf at 2.63 to 2.97 Å and 7 Rh at 2.94 to 3.10 Å"}, "lowest_mixture_of_other_formulas": [{"formula": "Hf2Rh3", "space_group": "C2/m", "share_of_atoms": 0.625, "formation_energy_eV_per_atom": -0.948, "structure_is_by_analogy": true}, {"formula": "HfRh2", "space_group": "Cmmm", "share_of_atoms": 0.375, "formation_energy_eV_per_atom": -0.883, "structure_is_from": "Alexandria"}], "energy_above_that_mixture_meV_per_atom": -22}, "measured": ["Measured at an unlisted temperature: a = 5.580 Å, b = 10.730 Å and c = 4.250 Å (Transactions of the Metallurgical Society of AIME 245, 1207, 1969; COD 1523697). The relaxed volume is 1.3% larger. Only the cell is compared, since that entry's coordinates are uncertain.", "Measured: volume 15.90 Å³/atom (diffraction)."], "notes_on_the_results": {"notes": ["Another structure of this formula, one built by analogy with a form of Zr₃Rh₅, in space group Cmmm, lies 8 meV per atom above the crystal.", "The relaxed crystal is itself among the listed phases, one from the Materials Project, and the Materials Project or the COD lists a sample in its space group.", "No lower state came from starting with parallel spins."]}, "run_times": {"relaxation_and_ground_state": ["The learned potential PET-MAD, first guess at the structure, which DFT may not use (16 atoms): 16 s on 4 vCPUs (AMD EPYC).", "r²SCAN single point, 2 runs (16 atoms): 19 s (140 k-points, light settings) and 37 s (40 k-points, spin-polarised) on 4 vCPUs (AMD EPYC).", "r²SCAN single point, 3 runs (16 atoms): from 15 s (140 k-points, spin-polarised, light settings) to 20 s (378 k-points) on 16 vCPUs (AMD EPYC), summing to 51 s.", "r²SCAN relaxation (16 atoms, 168 k-points, 5 steps): 16 s on 16 vCPUs (AMD EPYC).", "r²SCAN single point with band energies (16 atoms, 180 k-points, bands at 170 k-points): 27 s on 16 vCPUs (AMD EPYC).", "r²SCAN single point with density of states (16 atoms, 96 k-points, 768-point k-mesh for the density of states): 19 s on 16 vCPUs (AMD EPYC).", "r²SCAN+SOC single point with density of states (16 atoms, 96 k-points, 768-point k-mesh for the density of states): 1.7 min on 16 vCPUs (AMD EPYC).", "Together these used 62 vCPU-minutes."]}}